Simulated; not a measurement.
{"formula": "MgZrPt", "space_group": "Pnma", "property": "relaxed structure and formation energy", "method": {"name": "r²SCAN", "program": "dft", "known_error": "On alloys and other crystals with few anions or none in our tests, it missed measured formation enthalpies by 0.05 eV per atom and volumes by 1.5% on average. Its competing phases and elements may have used any of our builds. Put on one zero, their energies agreed within 0.13 meV per atom in nine of ten, but about one magnetic run in fifty ended in another state."}, "notes": ["A learned potential took the relaxation's first steps, and DFT finished it. No distortion of lower symmetry was looked for, except any that an order of spins or orbitals brings, so the crystal may be unstable against one.", "The values with spin–orbit coupling rest on a further run, with no atom moved. All the others leave it out.", "The hull is built from a list of measured and predicted phases of these elements, in the same method. Most of those were relaxed by a learned potential and then loosely by DFT, which in a few left the potential's cell as it was.", "In our tests the cohesive energies of 22 transition metals missed by 0.4 eV per atom on average, and a compound carries its elements' errors in proportion.", "The states at the Fermi level are averaged over about 0.1 eV.", "The formation energy is relative to hcp Mg, ω-Zr (lower in r²SCAN than its usual form) and fcc Pt."], "caution": "Some of these results are doubtful; see the notes after them.", "structure": {"cell": {"a": 6.009, "b": 4.665, "c": 8.216}, "sites": [["Mg", "4c", 0.0153, 0.25, 0.215], ["Zr", "4c", 0.1875, 0.25, 0.5825], ["Pt", "4c", 0.2426, 0.25, 0.9153]], "relaxed_in": "r²SCAN", "before_relaxation": {"source": "a guess, made by putting other elements into another crystal's structure, and relaxing or resizing it with learned potentials", "space_group": "Pnma", "cell": {"a": 5.976, "b": 4.688, "c": 8.148}, "sites": [["Mg", "4c", 0.0119, 0.25, 0.2166], ["Zr", "4c", 0.1872, 0.25, 0.5862], ["Pt", "4c", 0.2421, 0.25, 0.9205]]}}, "values": {"formation_energy_eV_per_atom": -0.863, "energy_above_hull_meV_per_atom": 0, "cohesive_energy_eV_per_atom": 5.22, "band_gap_eV": 0.0, "states_at_fermi_level_per_eV_per_atom": 0.54, "unenhanced_sommerfeld_coefficient_mJ_per_K2_per_mol_of_atoms": 1.27, "density_g_per_cm3": 8.96, "volume_Å3_per_atom": 19.19, "magnetic_order": "none", "formation_energy_with_spin_orbit_eV_per_atom": -0.857, "band_gap_with_spin_orbit_eV": 0.0, "states_at_fermi_level_with_spin_orbit_per_eV_per_atom": 0.52, "dimensions_of_bonding": 3, "is_polar": false, "nearest_neighbours_Å": {"Zr–Pt": 2.67, "Mg–Pt": 2.82}, "neighbours": {"Mg": "5 Pt (1 at 2.82, 2 at 3.00 and 2 at 3.20 Å), 2 Mg at 3.06 Å and 6 Zr at 3.11 to 3.19 Å", "Zr": "5 Pt (4 at 2.67 to 2.75 and 1 at 3.34 Å), 6 Mg at 3.11 to 3.19 Å and 2 Zr at 3.52 Å", "Pt": "5 Zr (4 at 2.67 to 2.75 and 1 at 3.34 Å) and 5 Mg (1 at 2.82, 2 at 3.00 and 2 at 3.20 Å)"}, "shortest_distances_of_other_pairs_Å": {"Pt–Pt": 3.99}, "lowest_mixture_of_other_formulas": [{"formula": "Mg3Zr2Pt2", "space_group": "R-3m", "share_of_atoms": 0.778, "formation_energy_eV_per_atom": -0.734, "structure_is_by_analogy": true}, {"formula": "ZrPt", "space_group": "Cmcm", "share_of_atoms": 0.222, "formation_energy_eV_per_atom": -1.207, "structure_is_from": "the Materials Project"}], "energy_above_that_mixture_meV_per_atom": -24}, "notes_on_the_results": {"notes": ["Learned potentials relaxed some other structures of this formula and put them higher, and DFT didn't calculate them, so one may still be lower.", "The relaxed crystal is itself among the listed phases, one built by analogy with a form of CaPtGa.", "No lower state came from starting with parallel or opposed spins."]}, "run_times": {"relaxation_and_ground_state": ["The learned potential PET-MAD, first guess at the structure, which DFT may not use (12 atoms): 11 s on 4 vCPUs (AMD EPYC).", "r²SCAN single point, 9 runs (12 atoms): from 17 s (144 k-points, light settings) to 47 s (144 k-points, spin-polarised, light settings) on 4 vCPUs (Intel Xeon), summing to 4.7 min.", "r²SCAN single point, 3 runs (spin-polarised, light settings): from 14 s (12 atoms, 144 k-points) to 29 s (24 atoms, 72 k-points) on 16 vCPUs, summing to 62 s.", "r²SCAN relaxation (12 atoms, 168 k-points, 6 steps): 12 s on 16 vCPUs (Intel Xeon).", "r²SCAN single point with band energies (12 atoms, 200 k-points, bands at 198 k-points): 8 s on 16 vCPUs (AMD EPYC).", "r²SCAN single point with density of states (12 atoms, 108 k-points, 864-point k-mesh for the density of states): 7 s on 16 vCPUs (AMD EPYC).", "r²SCAN+SOC single point with density of states (12 atoms, 108 k-points, 864-point k-mesh for the density of states): 26 s on 16 vCPUs (AMD EPYC).", "Together these used 50 vCPU-minutes."]}}